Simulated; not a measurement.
{"film": "amorphous In–Zn oxide (In:Zn = 5:1)", "defect": "an oxygen vacancy", "method": "Plane-wave PAW DFT in VASP 6.6.1, with the potentials In_d, Ga_d_GW, Zn, O and H, at 450 eV, in a periodic amorphous cell of about 72 metal atoms, made self-consistent at the one k-point (¼, ¼, ¼). Each run begins with a rough one in PBEsol, which in a charged cell gives a BRMIX warning, as it starts from neutral atoms. Every run is a single point at a structure that r²SCAN relaxed in our DFT code, in a cell that a learned potential had quenched. A defect's structure is a minimum from a search about one site. It needn't be the lowest there, nor its charge the stable one. The cell has one defect for about 100 O, and a uniform background cancels any charge. Its O are matched to the perfect film's by the least movement, which also names any vacant site, and a distance from the defect is from the nearest of that site and its H. r²SCAN and LAK are meta-GGAs, and HSE06 is a screened hybrid. A shift is a core electron's binding energy, as XPS sees it, less its element's mean in the perfect cell. An initial-state shift has no hole, and is that of the depth of r²SCAN's 1s level, for the metals too. A shift with the hole comes from the cost in total energy of taking an electron from one atom's O 1s, In 3d, Ga 2p or Zn 2p shell and out of the cell, while the valence electrons relax, without spin, and the atoms and the other core electrons are held. That cost less the 1s level's depth is set against its mean over eight O, or two atoms of that metal, drawn at random from the perfect cell, and the difference is added to the initial-state shift. A defect's cell is aligned with the perfect one on the levels of the half of the atoms that lie furthest from the defect. The atoms described are any hydroxyl's O, the nearest metal to any H on metal and, where electrons are trapped, the nearby metal or pair of metals whose spheres gain most s electrons in r²SCAN. Beside an H, those must also match the metals that hold the electrons in our DFT code. If that leaves no O or no metal, the most changed one is added, which is that within 4 Å whose 1s level the defect moves most, up or down. In, Ga and Zn count as bonded to O within 2.65, 2.35 and 2.5 Å, and to H within 2.45, 2.2 and 2.25, and H to O within 1.3.", "film's_making": "The film is modelled by 7 cubic, periodic and stoichiometric cells of 174 atoms, with no surface and no hydrogen of their own. A learned potential cooled each from a melt, at 30 K/ps from 1,900 to 700 K, at no pressure. Most compositions were cooled more slowly, but those like this one then tend to crystallise. 1 more of this film's cells was dropped for beginning to crystallise. r²SCAN relaxed the cells to zero pressure, though a cube keeps a shear stress of about 1 GPa, and aged them: it put a vacancy (neutral, and +2) or a proton at each O, or a hydride beside each metal atom, relaxed, undid that and relaxed again, and kept any form that was over 0.04 eV lower with no O–O or metal–metal bond. A wider search can still find lower ones. A sputtered or ALD film isn't made so, and its structure may differ.", "known_errors": "An initial-state shift can have the wrong sign beside a defect: in our first 450 or so defects, r²SCAN's hole added 0.4 to 1.0 eV at a hydroxyl, and took 0.3 to 1.0 eV from a metal with trapped electrons, 0.2 ± 0.1 from a hydride's metal and 0.1 ± 0.2 from an O beside a vacancy. Beside a charged defect that was alone, with no free carriers, the shifts would be roughly 0.2 eV higher for each positive charge and lower for each negative one, which can be 100% of them, and that isn't added. The few drawn atoms leave the zero of the shifts with a hole unsure by about 0.04 eV, or 8% of a shift of 0.5 eV. In five defects' cells, a cutoff of 600 eV or four k-points moved r²SCAN's shifts by at most 0.01 eV, or 2% of their mean size. Between gases, such shifts were within about 5% of those of PySCF with all electrons, though each metal had only two or three gases. No larger cell was tried, and no second code has repeated a film.", "lab_check": "Against hydroxyls' measured O 1s shifts in eight crystalline hydroxides and oxyhydroxides, r²SCAN's were 14% (0.16 eV) off on average, mostly too small, which passes our bar of 25%. LAK's and HSE06's were 12% off. In amorphous InGaZnO₄, ZnGa₂O₄ and ZnAl₂O₄, seven separations of O 1s from a metal's line, less the same in that metal's own oxide, were 92% (0.23 eV) off in r²SCAN, which misses that bar, though the sources themselves scatter by 0.1 to 0.3 eV. The shifts of metal–metal bonds in GaSe and InSe had the right sign and were 33% too small, but are too few for a test. No shift at a vacancy or a hydride was checked.", "series": "XPS shifts: oxygen vacancies in amorphous In–Zn oxide (In:Zn = 5:1)", "cell": {"name": "cell 4, site 96", "atoms_with_no_defect": "In60 Zn12 O102", "side_Å": 13.25, "film's_density_g/cm³": 6.63}, "charge": "+2", "metals_about_the_vacant_site_in_the_perfect_film": "In4", "atoms_within_4_Å_of_the_defect_or_described_below,_by_their_numbers_in_this_cell,_xyz_in_Å": "the vacant site: 0.00 0.00 0.00; O 153: 1.16 1.64 -0.70; O 171: -0.94 0.59 1.91; In 39: -0.83 2.11 0.47; In 30: -1.77 -0.52 -1.92; In 53: -1.50 -1.40 1.76; O 144: -2.11 1.35 -1.10; In 38: 2.70 0.82 0.41; O 77: -2.42 -1.67 -0.24; O 164: -0.50 -2.22 -2.33; O 119: -0.51 0.58 -3.22; O 108: 2.15 1.02 2.46; In 50: 1.47 1.27 -2.88; O 146: 3.28 -1.12 0.44; O 122: -0.76 -3.30 1.04; O 84: 2.39 -0.67 -2.60; Zn 71: -1.29 2.54 -2.51; O 156: -0.02 -2.02 3.26; O 132: -0.67 3.73 -0.94; O 124: 0.37 3.53 1.66; In 55: 1.44 -0.52 3.66", "about_this_form": ["A wider search in r²SCAN has since found a lower form at this site and charge.", "The film doesn't go back once this defect is undone, so its changes include a lasting rearrangement."], "atoms": [{"line": "O 1s of atom 146", "is": "the most changed O within 4 Å", "neighbours_(and_how_many_O_each_metal_has)": "Zn at 1.88 Å (4 O), In at 2.02 Å (5 O), In at 2.08 Å (6 O)", "from_the_defect_Å": 3.49, "in_the_perfect_film": "Zn at 1.92 Å (4 O), In at 2.04 Å (4 O), In at 2.07 Å (5 O)", "moved_from_there_Å": 0.48, "initial-state_shift_in_r²SCAN_eV": -0.25, "of_which_the_change_from_the_perfect_film_eV": -0.64, "shift_with_the_hole_eV": {"r²SCAN": -0.06, "LAK": -0.06, "HSE06": -0.08}}, {"line": "In 3d of atom 39", "is": "the most changed metal within 4 Å", "neighbours": "O at 2.10, 2.16, 2.16, 2.21, 2.22 and 2.35 Å; nearest metal In at 2.95 Å", "from_the_defect_Å": 2.31, "in_the_perfect_film": "O at 2.14, 2.19, 2.20, 2.23, 2.26 and 2.46 Å; nearest metal Zn at 3.13 Å", "moved_from_there_Å": 0.18, "initial-state_shift_in_r²SCAN_eV": 0.03, "of_which_the_change_from_the_perfect_film_eV": -0.54, "shift_with_the_hole_eV": {"r²SCAN": 0.03, "LAK": 0.03, "HSE06": 0.05}}], "other_atoms_within_4_Å": {"columns": "the atom (and its neighbours), its distance from the defect in Å, its initial-state shift in r²SCAN, and the change in that from the perfect film, in eV", "rows": ["O 153 (In4) 2.13 0.64 0.35", "O 171 (In3, was In4) 2.21 0.16 -0.24", "In 30 (5 O, was 6 O) 2.66 -0.22 0.28", "In 53 (5 O) 2.70 0.94 0.42", "O 144 (In2Zn2) 2.73 0.13 0.19", "In 38 (5 O, was 4 O) 2.85 0.24 -0.11", "O 77 (In4) 2.94 0.37 0.16", "O 164 (In3Zn) 3.26 -0.03 0.07", "O 119 (In3Zn) 3.31 0.20 0.05", "O 108 (In3) 3.42 0.08 0.11", "In 50 (5 O, was 6 O) 3.47 0.11 -0.05", "O 122 (In4) 3.54 0.11 -0.06", "O 84 (In3) 3.60 -0.27 -0.05", "Zn 71 (5 O) 3.79 0.08 -0.16", "O 156 (In4) 3.84 0.32 0.34", "O 132 (In3Zn) 3.91 -0.22 -0.26", "O 124 (In4) 3.92 -0.01 0.02", "In 55 (5 O) 3.97 -0.04 -0.33"]}, "initial-state_shifts_in_r²SCAN_of_the_cell's_101_O": {"mean_change_from_the_perfect_film_of_the_13_within_4_Å_eV": 0.0, "greatest_eV": {"here": 0.74, "at_the_same_sites_in_the_perfect_film": 0.88}, "number_over_+0.8_eV": {"here": 0, "at_the_same_sites_in_the_perfect_film": 1}}, "rough_addition_to_the_shifts_beside_the_defect_if_it_were_alone,_with_no_background_or_free_carriers,_as_a_point_charge_in_the_film's_calculated_static_permittivity_eV": 0.33, "mean_seconds_for_one_hole_on_16_vCPUs,_with_the_last_two_starting_from_r²SCAN's_orbitals": {"the start in PBEsol": 192, "r²SCAN": 318, "LAK": 444, "HSE06": 2002}, "run_times": ["r²SCAN ground state, with core levels and field gradients, in VASP, 2 runs (173 to 174 atoms): 573 to 890 s each on 16 vCPUs (Intel Xeon).", "single points with a core hole in r²SCAN, then LAK, then HSE06, in VASP, 2 runs (173 atoms): 2,548 to 3,369 s each on 16 vCPUs (AMD EPYC, Intel Xeon).", "LAK ground state, with core levels and field gradients, in VASP (173 atoms): 720 s on 16 vCPUs (Intel Xeon).", "HSE06 ground state, with core levels and field gradients, in VASP (173 atoms): 2,543 s on 16 vCPUs (Intel Xeon)."]}